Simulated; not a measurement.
{"formula": "LaMg9Rh3", "space_group": "C2/m", "property": "plasma frequency and Fermi velocity", "method": {"name": "r²SCAN", "program": "The DFT code and BoltzTraP2 26.3.1", "known_error": "In our tests on 28 metals, its plasma frequencies missed the measured ones by 13% in the median and were mostly too high, most of all in the magnets Fe and FeSn, at 1.7 and 2.6 times the measured."}, "notes": ["BoltzTraP2 interpolated the bands from 5392 irreducible k-points. The sums over the Fermi surface are at 300 K, without spin–orbit coupling. The plasma frequency is Drude's, unscreened. All electrons are taken to have one mean free path λ, which isn't calculated. Correlations that make electrons heavier are left out."], "values": {"plasma_frequency_eV": 3.2, "rms_fermi_velocity_1e5_m_per_s": 3.38, "resistivity_times_mean_free_path_1e-16_ohm_m2": 17.9, "lowest_plasma_frequency_eV": 2.64, "highest_plasma_frequency_eV": 3.46, "resistivity_times_mean_free_path_along_best_axis_1e-16_ohm_m2": 15.4, "resistivity_times_mean_free_path_along_worst_axis_1e-16_ohm_m2": 24.7}, "structure": {"cell": {"a": 5.662, "b": 13.594, "c": 7.273, "beta": 112.75}, "sites": [["La", "2a", 0, 0, 0], ["Mg", "2d", 0, 0.5, 0.5], ["Mg", "8j", 0.1185, 0.3853, 0.2134], ["Mg", "8j", 0.1491, 0.1769, 0.3252], ["Rh", "2c", 0, 0, 0.5], ["Rh", "4e", 0.25, 0.25, 0]], "relaxed_in": "r²SCAN", "starting_structure": "a calculated one from the Alexandria database"}, "ground_state": {"method": "r²SCAN", "program": "dft", "energy_above_hull_meV_per_atom": 77, "magnetic_order": "none"}, "notes_on_the_results": {"notes": ["The plasma frequency is 3.46 eV along b, 3.43 at 2° from the normal to the ab plane and 2.64 at 2° from a, with a root mean square of 3.20. On their own k-mesh, these sums have 0.68 states per eV and atom at the Fermi level.", "The resistivity times λ is 15.4 × 10⁻¹⁶ Ω m² at 3° from the normal to the ab plane, 16.2 along b and 24.7 at 3° from a, with a harmonic mean of 17.9."]}, "run_times": {"this_property": ["r²SCAN single point with band energies, 13 runs (13 atoms, 192 k-points): from 16 s (bands at 246 k-points) to 86 s (bands at 1,348 k-points) on 16 vCPUs, summing to 8.4 min.", "BoltzTraP2, band interpolation and Boltzmann transport, 4 runs (13 atoms): from 4 s (8 bands, 114 irreducible k-points) to 16 s (10 bands, 1,845 irreducible k-points) on 4 vCPUs, summing to 31 s.", "BoltzTraP2, band interpolation and Boltzmann transport (13 atoms, 10 bands, 5,392 irreducible k-points): 78 s on 32 vCPUs (AMD EPYC).", "Together these used 3.0 vCPU-hours."]}}